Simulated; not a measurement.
{"formula": "Y3FeO6", "space_group": "Cmc2_1", "property": "spontaneous polarisation and its reversal", "method": {"name": "r²SCAN+U (U = 2.5 eV on Fe), by the Berry phase along a path from a relaxed non-polar structure, at 0 K", "program": "The DFT code, with our own scripts for that structure, the path, the branch and the barrier", "known_error": "In our tests on 22 ferroelectric phases, the polarisation at 0 K was typically 28% from the one measured at finite temperature and usually too high, by half or more in all five with barriers under 5 meV per atom. At worst it was 6.6 times the measured one in SrBi₂Ta₂O₉ and 3.5 times in Sn₂P₂S₆, or 1.9 and 2.3 times other published values, which we took up only after seeing those misses. No measurement tests the barrier or the field."}, "notes": ["The polarisation by this route is the change from the reference, a non-polar structure halfway to the reversed crystal, on the one branch that the Berry phase follows over 10 points of a path from there to the crystal, which are interpolated and not relaxed. It is the charge that this route carries, and one that moves other atoms, or turns whole molecules, can give another size or the opposite sign.", "The reference was relaxed with its symmetry held, and is given with its own axes, origin and order of sites.", "The reference is the top of the path. Another route could be easier.", "The ideal field comes from the path's steepest slope of the energy against the polarisation, with the whole crystal turning over at once. Real crystals switch at far lower fields, by moving the walls between domains, if they don't break down first.", "Of six far references that were found, DFT was given only the two that a learned potential, PET-OMat, chose after relaxing each itself. No value here is the potential's.", "References were sought only in the crystal's primitive cell. An antipolar order that needs a larger cell wasn't tried, and could lie far lower, even below the crystal.", "Beside a near reference, a far one is taken for the top of the polar well only where a firm path with a low barrier leads to it.", "The remaining notes are on the crystal's structure and ground state.", "In our tests on oxides, the gap in r²SCAN with a U missed measured ones by 0.5 eV on average, and was about as often too wide as too narrow.", "r²SCAN+U can choose the wrong magnetic order, or give one to a crystal that really has none."], "caution": "Some of these results are doubtful; see the notes after them.", "values": {"spontaneous_polarisation_μC_per_cm2": null, "switching_barrier_upper_bound_meV_per_atom": 190, "polar_well_depth_upper_bound_meV_per_atom": 190, "ideal_switching_field_upper_bound_MV_per_cm": 140, "polarisation_by_this_route_μC_per_cm2": 33.9, "its_components_along_the_axes_μC_per_cm2": {"c": 33.9}, "quanta_between_branches_μC_per_cm2": {"c": 32.7}, "shifts_along_the_polarisation_Å": {"Y1": -0.03, "Y2": 0.23, "Fe": 0.39, "O1": -0.24, "O2": -0.12, "O3": 0.08, "O4": 0.1}, "reference_band_gap_eV": 0.84, "reference_energy_above_the_crystal_meV_per_atom": 190, "reference_structure": {"space_group": "C2/c", "cell": {"a": 8.819, "b": 10.968, "c": 5.501, "beta": 90.5}, "sites": [["Y", "4e", 0, 0.3954, 0.25], ["Y", "8f", 0.215, 0.1155, 0.274], ["Fe", "4e", 0, 0.8506, 0.25], ["O", "4a", 0, 0, 0], ["O", "4c", 0.25, 0.25, 0], ["O", "8f", 0.092, 0.249, 0.5221], ["O", "8f", 0.1546, 0.4968, 0.9864]]}}, "structure": {"cell": {"a": 8.841, "b": 11.089, "c": 5.436}, "sites": [["Y", "4a", 0, 0.1024, 0], ["Y", "8b", 0.1932, 0.3946, 0.0464], ["Fe", "4a", 0, 0.3077, 0.5762], ["O", "4a", 0, 0.2839, 0.233], ["O", "4a", 0, 0.4611, 0.733], ["O", "8b", 0.1582, 0.236, 0.758], ["O", "8b", 0.1607, 0.0166, 0.2734]], "relaxed_in": "r²SCAN+U (U = 2.5 eV on Fe)", "starting_structure": "a calculated one from the Alexandria database"}, "ground_state": {"method": "r²SCAN+U", "program": "dft", "energy_above_hull_meV_per_atom": 16, "magnetic_order": "ferromagnetic"}, "notes_on_the_results": {"notes": ["The polarisation is given as this route's and not as the crystal's, since the route carries so little charge for its barrier that a field is unlikely to drive it.", "The shifts of the crystal's sites run from the reference to the crystal, and are measured from the mean of the O atoms. The largest shift in any direction is 0.72 Å, of Fe.", "The path has a gap at every point that was calculated.", "Another reference, in space group P2_1/m, lies 193 meV per atom above the crystal. Its unrelaxed path's barrier is 193 meV per atom. It gives the same polarisation.", "Another reference, in space group C2/c, lies 214 meV per atom above the crystal. Its unrelaxed path's barrier is 272 meV per atom. By that route the polarisation would be 15.1 μC/cm² along −c, since other atoms end in other places, and so more or less charge is carried across the crystal.", "Another reference, in space group C2/c, lies 352 meV per atom above the crystal. Its unrelaxed path's barrier is 352 meV per atom. It gives the same polarisation.", "The search went on to far references, which take a large shear, or a shift of over 1.2 Å for some atom or 0.56 Å as a root mean square. Their paths' values are printed only for comparison, since a real crystal may well not switch by so long a route.", "A far one, in space group P-1, lies 168 meV per atom above the crystal. Its unrelaxed path's barrier is 350 meV per atom, and it carries 33.9 μC/cm².", "A far one, in space group P2_1/c, lies 118 meV per atom above the crystal. It gives no polarisation, since its moments aren't the crystal's."]}, "run_times": {"this_property": ["r²SCAN+U relaxation, 11 runs (20 atoms, spin-polarised): from 8 s (36 k-points, 2 steps) to 34 s (48 k-points, 11 steps) on 16 vCPUs (AMD EPYC), summing to 3.4 min.", "r²SCAN+U single point, 6 runs (20 atoms, spin-polarised): from 14 s (160 k-points) to 41 s (168 k-points) on 16 vCPUs, summing to 2.3 min.", "r²SCAN+U single point with band energies, 18 runs (20 atoms, spin-polarised): from 14 s (180 k-points, bands at 5 k-points) to 38 s (160 k-points, bands at 149 k-points) on 16 vCPUs (AMD EPYC), summing to 7.7 min.", "r²SCAN+U single point with Berry-phase polarisation, 58 runs (20 atoms, 80 k-points, spin-polarised): 10 to 31 s each on 16 vCPUs, summing to 18 min.", "r²SCAN+U single point with Berry-phase polarisation (20 atoms, 80 k-points, spin-polarised): 30 s on 4 vCPUs (AMD EPYC).", "The learned potential PET-OMat, screening of polarisation-switching paths (20 atoms, 6 paths): 52 s on 4 vCPUs (AMD EPYC).", "Together these used 8.4 vCPU-hours."]}}